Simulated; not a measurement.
{"formula": "ScAg2Ga", "space_group": "F-43m", "property": "optical response and colour of a metal", "method": {"name": "r²SCAN", "program": "dft", "known_error": "In our tests on 21 metals, its reflectance near 633 nm missed the measured one by 4 percentage points in the median, but by 19 to 28 in copper, TiN and AuAl₂, and in an earlier test by 38 in VN."}, "notes": ["The spectrum is that of independent particles, without local fields or spin–orbit coupling. The free electrons' damping isn't calculated, but taken as 0.1 eV. The transitions between bands are smeared by 0.1 eV, and their lifetimes, which would smooth peaks and dips, are left out.", "A reflectance is a flat surface's at normal incidence, and the colour is that of its mirror reflection in daylight. They and ε are means over polarisations. The film is free-standing and has that mean ε, and the sunlight is AM1.5G. The sphere is far smaller than the wavelength, and a value for a range is a mean over photon energy. The dip is the lowest clear local minimum from 390 to 750 nm, and its place is only rough.", "r²SCAN puts the filled d bands of Ag too high, so any transitions from them begin too low, in a true metal by some tenths of an eV.", "The lowest plasmon is taken as the first energy at which ε₁ rises through zero with an ε₂ under 2, or under 5 if that zero is sharp. The strongest peak of energy loss can lie far higher. Over 8 eV ε₁ often grazes zero, so the plasmon can be many eV wide, and another zero could have counted. Its energy hasn't been tested against measurement."], "values": {"unscreened_plasma_energy_of_free_electrons_eV": 4.75, "lowest_plasmon_eV": 12.04, "interband_onset_eV": null, "reflectance_percent": {"450 nm": 37, "550 nm": 48, "633 nm": 50, "650 nm": 52}, "permittivity_at_633_nm": {"ε1": -2.3, "ε2": 12}, "dip_in_reflectance": {"wavelength_nm": 420, "reflectance_percent": 34}, "interband_ε2": {"0.5 eV": 21, "0.75 eV": 18, "1 eV": 25, "1.25 eV": 36, "1.5 eV": 27, "2 eV": 12, "3 eV": 8.8, "5 eV": 8.3}, "plasmonic_quality_−ε1/ε2_at_633_nm": 0.19, "colour_CIELAB": {"L*": 74, "a*": -3, "b*": 10, "C*": 11}, "sunlight_absorbed_by_an_opaque_piece_percent": 44, "daylight_through_a_10_nm_film_percent": 35, "absorption_of_a_small_sphere_in_water_um2_per_um3": {"400 to 700 nm": 21, "700 to 1350 nm": 5.2}, "mean_interband_ε2_from_800_to_2500_nm": 26}, "structure": {"cell": {"a": 6.566}, "sites": [["Sc", "4a", 0, 0, 0], ["Ag", "4b", 0.5, 0.5, 0.5], ["Ag", "4c", 0.25, 0.25, 0.25], ["Ga", "4d", 0.75, 0.75, 0.75]], "relaxed_in": "r²SCAN", "starting_structure": "a calculated one from the Open Quantum Materials Database"}, "ground_state": {"method": "r²SCAN", "program": "dft", "energy_above_hull_meV_per_atom": 75, "magnetic_order": "none"}, "notes_on_the_results": {"notes": ["The mean ε₁ first rises through zero at 0.88 eV, but with an ε₂ of 22 that is too damped to count as a plasmon. The lowest zero that is sharp, or has little loss, is the plasmon at 12.04 eV.", "Up to 8 eV, the mean ε₂ of the transitions between bands has local peaks of 36 at 1.2 eV and 16 at 3.6 eV. It is already over 1 at 0.3 eV, the lowest energy that is looked at, so no onset is given. A clear window, in which it stays under 1 just above the plasmon, is looked for only where the plasmon lies under 5 eV.", "Between 0.5 and 5 eV, a small sphere of it in water absorbs with its most prominent peak at 2.70 eV, where its cross-section for each volume is 27 μm² per μm³ and ε is 0.60 + 9.0i. By 5 eV that cross-section has risen further, to 64. The sphere's plasmon needs ε₁ near −3.5 and a small ε₂.", "The remaining notes are on the crystal's structure and ground state.", "Another structure of this formula, one built by analogy with a form of ScAg₂Al, in space group Fm-3m, lies 6 meV per atom below the crystal."]}, "run_times": {"this_property": ["r²SCAN single point with independent-particle optics (4 atoms, 1,024 k-points, 59 bands, k·p interpolation between the k-points): 21 s on 4 vCPUs (AMD EPYC)."]}}